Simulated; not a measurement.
{"formula": "SrFeF4", "space_group": "C2/c", "property": "band gap and magnetic moments under pressure", "method": {"name": "r²SCAN+U (U = 2.5 eV on Fe), from cells of slightly less and more volume with the shape and atoms relaxed, at 0 K", "program": "dft", "known_error": "In our tests of r²SCAN on nine mostly stiff crystals without moments, the gap's dE/d ln V was on average 1.0 eV from the measured one and its dE/dP 7 meV per GPa, though a soft crystal's error per GPa can be many times that, and those tests say nothing of a magnet's slopes."}, "notes": ["The remaining notes are on the crystal's structure and ground state.", "In our tests on five chlorides and bromides, the gap in r²SCAN with a U was up to 1.5 eV too narrow. We have tested no fluoride, whose gap may be several eV too narrow.", "r²SCAN+U can choose the wrong magnetic order, or give one to a crystal that really has none.", "With a U, an order of the d orbitals can distort a crystal far more than it really does."], "caution": "Some of these results are doubtful; see the notes after them.", "structure": {"cell": {"a": 7.277, "b": 11.537, "c": 5.376, "beta": 130.06}, "sites": [["Sr", "4e", 0, 0.1337, 0.25], ["Fe", "4e", 0, 0.5908, 0.25], ["F", "8f", 0.1381, 0.2926, 0.6337], ["F", "8f", 0.235, 0.472, 0.2185]], "relaxed_in": "r²SCAN+U (U = 2.5 eV on Fe)", "starting_structure": "a calculated one from the Alexandria database"}, "values": {"gap_slope_with_pressure_meV_per_GPa": 25.8, "gap_slope_with_log_volume_eV": -1.9, "least_direct_gap_slope_with_log_volume_eV": -0.69, "log_moment_slope_with_log_volume": -0.01, "hydrostatic_bulk_modulus_GPa": 73.9}, "ground_state": {"method": "r²SCAN+U", "program": "dft", "energy_above_hull_meV_per_atom": 30, "band_gap_eV": 3.14, "magnetic_order": "ferromagnetic", "kind_of_order_is_decided_in_this_method": false}, "notes_on_the_results": {"notes": ["With 2% less and more volume (steps of 0.02 in ln V), and the shape and atoms relaxed, in the same magnetic order, the pressure changes by +1.54 and −1.41 GPa, which is a bulk modulus of 73.9 GPa. Each 1% of volume changes a by 0.33%, b by 0.43% and c by 0.24%, and the angles too.", "The r²SCAN+U gap changes by +39 meV when squeezed and by −37 meV when stretched, so dE/d ln V is −1.90 eV and dE/dP is 25.8 meV per GPa.", "The least direct gap changes by +14 meV when squeezed and by −13 meV when stretched, so its dE/d ln V is −0.69 eV and its dE/dP is 9.3 meV per GPa.", "The integral of the spin density's size, which is 0.67 μB per atom, changes by +0.02% when squeezed and by −0.01% when stretched, so d ln m/d ln V is −0.01. The net moment doesn't change.", "A slope of under 1 eV in the volume is within the method's error, so even its sign is unsure.", "The remaining notes are on the crystal's structure and ground state.", "The crystal's relaxation began in space group I4_1/a with 12 atoms in the primitive cell, and didn't keep that symmetry.", "The magnetic order is undecided, since the lowest states are too close to rank with confidence.", "The gap depends on the order: in r²SCAN+U and on the same k-points, another state, with opposed spins and no net moment, has a gap that is 0.07 eV wider."]}, "run_times": {"this_property": ["r²SCAN+U relaxation in a fixed cell, 7 runs (12 atoms, 224 k-points, spin-polarised): from 12 s (2 steps) to 62 s (5 steps) on 16 vCPUs, summing to 4.0 min.", "r²SCAN+U single point with band energies, 3 runs (12 atoms, 224 k-points, spin-polarised): from 9 s (bands at 71 k-points) to 31 s (bands at 69 k-points) on 16 vCPUs, summing to 69 s.", "Together these used 83 vCPU-minutes."]}}